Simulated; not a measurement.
{"formula": "Ti3Nb2Sn", "space_group": "Cmmm", "property": "magnetic ground state among collinear orders", "method": {"name": "r²SCAN", "program": "dft", "known_error": "On metals with no moment on V to Ni or in an f shell in our tests, it told rightly whether a magnet has a net moment or is an antiferromagnet in 4 of 7, gave moments to 7 of 18 that have no magnetic order, and made weak magnets' moments several times too large. Its competing phases and elements may have used any of our builds. Put on one zero, their energies agreed within 0.13 meV per atom in nine of ten, but about one magnetic run in fifty ended in another state."}, "notes": ["The values leave out spin–orbit coupling."], "values": {"magnetic_order": "none", "kind_of_order_is_decided_in_this_method": true, "net_moment_μB_per_formula_unit": 0.0}, "structure": {"cell": {"a": 4.629, "b": 13.439, "c": 3.435}, "sites": [["Ti", "2a", 0, 0, 0], ["Ti", "4i", 0, 0.3207, 0], ["Nb", "4j", 0, 0.1611, 0.5], ["Sn", "2c", 0.5, 0, 0.5]], "relaxed_in": "r²SCAN", "starting_structure": "a calculated one from the Alexandria database"}, "ground_state": {"method": "r²SCAN", "program": "dft", "energy_above_hull_meV_per_atom": 40}, "notes_on_the_results": {"notes": ["No lower state came from starting with parallel or opposed spins. The first, coarse run had moments, which died in the relaxation."]}}